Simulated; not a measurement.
{"material": "amorphous Ta₀.₈Hf₀.₂O₂.₄ on Si", "family": "amorphous insulators on silicon, germanium and other cubic channels", "design": {"channel": "Si", "host": "Ta", "guest": "Hf", "share": 0.2, "nitrogen": 0}, "what": "one periodic stack of amorphous Ta₀.₈Hf₀.₂O₂.₄ and Si(001), with two interfaces", "formula": "Hf6Ta24O88Si88", "method": "A stack is periodic, with two abrupt interfaces on Si(001), and has no native oxide, interlayer, hydrogen or fixed charge. The insulator has just enough extra anions to take the electrons of the faces' cut bonds. The insulator was melted and quenched between the faces by the learned potential PET-MAD, with every mass set to 25 u, under restraints that keep the channel whole, its back bonds free of anions, the anions apart and the film unpolarised. Then r²SCAN relaxed it for up to about eight steps at one k-point, with the channel's inner planes held, and lined up the two sides by the potentials at their atoms. The insulator's edges are medians over 6 cells of the glass alone, which PET-MAD quenched and r²SCAN relaxed. They are from PBE0 with 1/ε∞ of exact exchange, in one snapshot of PET-MAD's zero-point and 300 K vibrations. The channel's edges are HSE06's at r²SCAN's lattice, with the valence edge raised as spin–orbit coupling raises r²SCAN's. The code is our DFT code, but for the channel's lattice and spin–orbit shift and the glass's ε∞, which are VASP's.", "check_against_measurements": {"summary": "This method failed its check, against internal photoemission from one group on 12 channels and photoemission from seven groups on silicon. Between channels, a change in the insulator's conduction edge over the channel's valence edge was 0.68 eV off (root mean square), where 0.5 was allowed and predicting no change gives 0.70. A change of insulator was 0.69 eV off for electrons, against 0.64, and 0.87 for holes, against 0.92. Without silica, both were about twice as far off as predicting no change. Against internal photoemission, the conduction edges of insulators other than silica lay 0.5 eV too low on silicon, on average, and 0.5 eV too high on germanium. Barriers for holes were 0.7 eV too high on average, and Al₂O₃'s and HfO₂'s on silicon 0.9 to 2.3 eV too high. Nine of the alloy channels weren't compared, SiGe among them. The channel's gap, which the barrier for electrons subtracts, is unchecked, as are the density, the permittivity and the bonds.", "properties": {}}, "caveats": ["The potential feels no long-range field, and it sets where the ions near the interface end up, and so the interface's dipole. Melting eight pairs again in r²SCAN moved their mean barriers by up to 0.7 eV, and the standard errors leave that out.", "A stack has a gap if r²SCAN gives it over 0.3 eV at its one k-point. The others are averaged in, and the mean is unsound if they are the majority.", "By our own rule, a cell is partly crystallised if its cations' strongest Bragg peak is over half a perfect crystal's. Glassy ones have 0.15 to 0.4 of it, and some lie between.", "The hybrid's gaps of these glasses can miss those of real films by about 2 eV either way. Silica's is 9.9 eV against a measured 8.9 (Afanas'ev and Stesmans, 2000)."], "against_photoemission": "This very pair wasn't compared. In the check's Ta₂O₅ on Si, the barrier for holes is 0.53 eV above one group's measured value. This design may miss by another amount.", "this_stack": {"electron_barrier_ev": 1.054, "hole_barrier_ev": 3.584, "r2scan_gap_at_one_k_point_ev": 1.042}, "mean_of_all_stacks": {"electron_barrier_ev": 0.669, "hole_barrier_ev": 3.971, "percent_with_a_gap": 100.0}, "partly_crystallised": false, "strongest_bragg_peak_of_the_cations": 0.302, "mean_atom_of_the_channel_faces": {"bonds_to_insulator_anions": 2.062, "bonds_to_insulator_cations": 0.0, "bonds_along_the_face": 0.0, "share_with_under_four_bonds": 0.0}, "largest_force_left_ev_angstrom": 0.085, "quench_ps": 13.8, "structure_from_learned_potential": {"lattice_angstrom": [[10.88, 0.0, 0.0], [0.0, 10.88, 0.0], [0.0, 0.0, 30.639]], "sites_fractional": [["Si", 0.023, 0.0256, 0.4444], ["Si", 0.2388, 0.2205, 0.4404], ["Si", 0.9973, 0.4841, 0.4461], ["Si", 0.2817, 0.7877, 0.448], ["Si", 0.5097, 0.984, 0.446], ["Si", 0.7085, 0.2122, 0.4453], ["Si", 0.5282, 0.5231, 0.4391], ["Si", 0.7334, 0.7217, 0.4377], ["Si", 0.1346, 0.3762, 0.4005], ["Si", 0.3823, 0.1109, 0.3994], ["Si", 0.1269, 0.8754, 0.4022], ["Si", 0.3737, 0.6319, 0.402], ["Si", 0.6255, 0.3686, 0.3992], ["Si", 0.8721, 0.1264, 0.402], ["Si", 0.6282, 0.87, 0.3967], ["Si", 0.878, 0.6096, 0.3988], ["Si", 0.9992, 0.2529, 0.3569], ["Si", 0.2483, 0.9974, 0.355], ["Si", 0.001, 0.7481, 0.3573], ["Si", 0.2536, 0.5038, 0.3561], ["Si", 0.4959, 0.2474, 0.3553], ["Si", 0.7535, 0.0006, 0.3552], ["Si", 0.4982, 0.7488, 0.3544], ["Si", 0.7482, 0.4945, 0.3542], ["Si", 0.125, 0.125, 0.3107], ["Si", 0.375, 0.375, 0.3107], ["Si", 0.125, 0.625, 0.3107], ["Si", 0.375, 0.875, 0.3107], ["Si", 0.625, 0.125, 0.3107], ["Si", 0.875, 0.375, 0.3107], ["Si", 0.625, 0.625, 0.3107], ["Si", 0.875, 0.875, 0.3107], ["Si", 0.0, 0.0, 0.2663], ["Si", 0.25, 0.25, 0.2663], ["Si", 0.0, 0.5, 0.2663], ["Si", 0.25, 0.75, 0.2663], ["Si", 0.5, 0.0, 0.2663], ["Si", 0.75, 0.25, 0.2663], ["Si", 0.5, 0.5, 0.2663], ["Si", 0.75, 0.75, 0.2663], ["Si", 0.125, 0.375, 0.2219], ["Si", 0.375, 0.125, 0.2219], ["Si", 0.125, 0.875, 0.2219], ["Si", 0.375, 0.625, 0.2219], ["Si", 0.625, 0.375, 0.2219], ["Si", 0.875, 0.125, 0.2219], ["Si", 0.625, 0.875, 0.2219], ["Si", 0.875, 0.625, 0.2219], ["Si", 0.0, 0.25, 0.1775], ["Si", 0.25, 0.0, 0.1775], ["Si", 0.0, 0.75, 0.1775], ["Si", 0.25, 0.5, 0.1775], ["Si", 0.5, 0.25, 0.1775], ["Si", 0.75, 0.0, 0.1775], ["Si", 0.5, 0.75, 0.1775], ["Si", 0.75, 0.5, 0.1775], ["Si", 0.125, 0.125, 0.1332], ["Si", 0.375, 0.375, 0.1332], ["Si", 0.125, 0.625, 0.1332], ["Si", 0.375, 0.875, 0.1332], ["Si", 0.625, 0.125, 0.1332], ["Si", 0.875, 0.375, 0.1332], ["Si", 0.625, 0.625, 0.1332], ["Si", 0.875, 0.875, 0.1332], ["Si", 0.9981, 0.9981, 0.0863], ["Si", 0.2513, 0.2513, 0.0891], ["Si", 0.0034, 0.4962, 0.0891], ["Si", 0.2491, 0.753, 0.0868], ["Si", 0.4964, 0.9999, 0.089], ["Si", 0.7542, 0.247, 0.0889], ["Si", 0.4967, 0.4996, 0.0892], ["Si", 0.7554, 0.7481, 0.0899], ["Si", 0.1316, 0.3766, 0.0437], ["Si", 0.3743, 0.1287, 0.0442], ["Si", 0.1191, 0.8706, 0.0396], ["Si", 0.3778, 0.6271, 0.0435], ["Si", 0.6213, 0.3686, 0.048], ["Si", 0.8756, 0.1265, 0.0408], ["Si", 0.6238, 0.8692, 0.0483], ["Si", 0.8805, 0.6221, 0.0459], ["Si", 0.0304, 0.2333, 0.9991], ["Si", 0.2328, 0.0206, 0.0013], ["Si", 0.0159, 0.7151, 0.9949], ["Si", 0.2373, 0.522, 0.9991], ["Si", 0.5187, 0.2348, 0.9994], ["Si", 0.7148, 0.0166, 0.0051], ["Si", 0.5383, 0.7179, 0.0024], ["Si", 0.7378, 0.5044, 0.0079], ["O", 0.2359, 0.7458, 0.4971], ["O", 0.6247, 0.7476, 0.5698], ["O", 0.2497, 0.6489, 0.692], ["O", 0.7208, 0.6765, 0.9018], ["O", 0.7783, 0.1894, 0.9306], ["O", 0.2609, 0.2375, 0.9116], ["O", 0.4981, 0.0343, 0.8932], ["O", 0.9517, 0.3696, 0.4766], ["O", 0.8342, 0.218, 0.697], ["O", 0.1694, 0.0079, 0.5741], ["O", 0.4798, 0.2972, 0.9529], ["O", 0.9791, 0.0421, 0.9193], ["O", 0.8263, 0.837, 0.7482], ["Ta", 0.6263, 0.8384, 0.7263], ["O", 0.1725, 0.7892, 0.6251], ["Ta", 0.8945, 0.6957, 0.8899], ["O", 0.5578, 0.5884, 0.649], ["O", 0.6023, 0.1103, 0.449], ["Ta", 0.8397, 0.0593, 0.7168], ["O", 0.5749, 0.8234, 0.6631], ["O", 0.4586, 0.8167, 0.7383], ["O", 0.8625, 0.8698, 0.878], ["O", 0.3667, 0.6367, 0.603], ["O", 0.5117, 0.7678, 0.9538], ["Ta", 0.8117, 0.0332, 0.9111], ["Ta", 0.567, 0.5243, 0.707], ["Ta", 0.2198, 0.6214, 0.6318], ["O", 0.73, 0.0427, 0.8541], ["O", 0.9481, 0.2674, 0.8729], ["O", 0.7035, 0.3654, 0.881], ["O", 0.5653, 0.167, 0.8082], ["Ta", 0.878, 0.2983, 0.5274], ["Ta", 0.5483, 0.0058, 0.8313], ["O", 0.2138, 0.974, 0.6702], ["Hf", 0.419, 0.4889, 0.815], ["O", 0.9986, 1.0, 0.7051], ["O", 0.4105, 0.8795, 0.6019], ["O", 0.0036, 0.7433, 0.6981], ["O", 0.1377, 0.1881, 0.8323], ["Ta", 0.1823, 0.0055, 0.8032], ["O", 0.7508, 0.9448, 0.9595], ["Ta", 0.3614, 0.3295, 0.635], ["O", 0.4613, 0.3775, 0.6785], ["Ta", 0.3416, 0.957, 0.8967], ["O", 0.2982, 0.3792, 0.7814], ["O", 0.186, 0.0019, 0.8728], ["O", 0.7884, 0.9683, 0.555], ["Ta", 0.1098, 0.664, 0.5292], ["O", 0.66, 0.6671, 0.7246], ["Ta", 0.8541, 0.3586, 0.9134], ["O", 0.4381, 0.5632, 0.7479], ["Ta", 0.1514, 0.5722, 0.8338], ["O", 0.3713, 0.7962, 0.8888], ["O", 0.4209, 0.3662, 0.5784], ["Ta", 0.6462, 0.3139, 0.8266], ["O", 0.303, 0.4723, 0.9552], ["O", 0.0184, 0.954, 0.8082], ["O", 0.0701, 0.4314, 0.8159], ["O", 0.8403, 0.4132, 0.5643], ["Hf", 0.9824, 0.9847, 0.5559], ["O", 0.2426, 0.509, 0.5208], ["O", 0.8351, 0.0772, 0.7753], ["O", 0.297, 0.9713, 0.9565], ["O", 0.5897, 0.8345, 0.853], ["Ta", 0.1521, 0.2924, 0.7819], ["O", 0.0367, 0.3218, 0.7383], ["Hf", 0.3059, 0.7175, 0.7497], ["O", 0.9725, 0.9822, 0.4907], ["O", 0.695, 0.9845, 0.6974], ["O", 0.8021, 0.429, 0.9692], ["O", 0.129, 0.1292, 0.4559], ["Ta", 0.5161, 0.7353, 0.6176], ["O", 0.308, 0.643, 0.8113], ["O", 0.5909, 0.4473, 0.7954], ["O", 0.636, 0.6067, 0.9926], ["O", 0.0722, 0.6772, 0.8711], ["Ta", 0.3675, 0.3653, 0.9099], ["O", 0.0277, 0.59, 0.483], ["O", 0.1331, 0.1264, 0.9859], ["O", 0.1044, 0.658, 0.7764], ["O", 0.9606, 0.1701, 0.5563], ["O", 0.1069, 0.5841, 0.5851], ["Hf", 0.8351, 0.9169, 0.8123], ["O", 0.4859, 0.4636, 0.4871], ["O", 0.6293, 0.6239, 0.4556], ["O", 0.7804, 0.7823, 0.4847], ["Hf", 0.0883, 0.1731, 0.8964], ["O", 0.794, 0.3104, 0.7959], ["Ta", 0.5514, 0.7182, 0.8946], ["O", 0.2003, 0.1289, 0.7598], ["O", 0.3873, 0.889, 0.4559], ["O", 0.8853, 0.5433, 0.7427], ["O", 0.9555, 0.9252, 0.621], ["O", 0.6359, 0.928, 0.7826], ["Ta", 0.3617, 0.3988, 0.5206], ["O", 0.7339, 0.2491, 0.4965], ["O", 0.881, 0.7186, 0.8171], ["O", 0.346, 0.1557, 0.6277], ["Ta", 0.689, 0.8607, 0.5278], ["O", 0.2694, 0.4732, 0.867], ["O", 0.129, 0.6194, 0.9857], ["Ta", 0.2861, 0.9913, 0.6163], ["O", 0.9042, 0.5168, 0.8931], ["O", 0.3739, 0.9875, 0.8247], ["Hf", 0.8547, 0.3599, 0.7388], ["O", 0.3003, 0.2683, 0.4883], ["O", 0.6088, 0.1165, 0.9926], ["Ta", 0.0563, 0.8796, 0.6654], ["O", 0.2281, 0.43, 0.6405], ["O", 0.4934, 0.5738, 0.872], ["O", 0.567, 0.9403, 0.4986], ["O", 0.6916, 0.4146, 0.7119], ["O", 0.4654, 0.3389, 0.8582], ["O", 0.0162, 0.7943, 0.5441], ["Ta", 0.9407, 0.6933, 0.7568], ["O", 0.2236, 0.8743, 0.767], ["O", 0.9482, 0.7358, 0.948], ["O", 0.007, 0.2899, 0.9503]]}, "structure_after_r2scan": {"lattice_angstrom": [[10.88, 0.0, 0.0], [0.0, 10.88, 0.0], [0.0, 0.0, 30.639]], "sites_fractional": [["Si", 0.0235, 0.0297, 0.4425], ["Si", 0.2407, 0.2228, 0.44], ["Si", 0.0008, 0.4873, 0.4447], ["Si", 0.2866, 0.7904, 0.4456], ["Si", 0.5125, 0.9859, 0.4445], ["Si", 0.7071, 0.216, 0.4446], ["Si", 0.5265, 0.5268, 0.4383], ["Si", 0.7355, 0.7217, 0.4369], ["Si", 0.1385, 0.379, 0.4004], ["Si", 0.3826, 0.1129, 0.399], ["Si", 0.1269, 0.8768, 0.4021], ["Si", 0.3754, 0.6347, 0.4006], ["Si", 0.6235, 0.3709, 0.3993], ["Si", 0.8719, 0.1308, 0.4018], ["Si", 0.6327, 0.8715, 0.3965], ["Si", 0.8789, 0.61, 0.3983], ["Si", 0.0006, 0.2552, 0.3567], ["Si", 0.2488, 0.9984, 0.3547], ["Si", 0.0022, 0.7487, 0.3568], ["Si", 0.2552, 0.5054, 0.3552], ["Si", 0.4962, 0.2482, 0.3549], ["Si", 0.7552, 0.0027, 0.3548], ["Si", 0.5017, 0.7514, 0.3538], ["Si", 0.7479, 0.4947, 0.354], ["Si", 0.125, 0.125, 0.3107], ["Si", 0.375, 0.375, 0.3107], ["Si", 0.125, 0.625, 0.3107], ["Si", 0.375, 0.875, 0.3107], ["Si", 0.625, 0.125, 0.3107], ["Si", 0.875, 0.375, 0.3107], ["Si", 0.625, 0.625, 0.3107], ["Si", 0.875, 0.875, 0.3107], ["Si", 0.0, 0.0, 0.2663], ["Si", 0.25, 0.25, 0.2663], ["Si", 0.0, 0.5, 0.2663], ["Si", 0.25, 0.75, 0.2663], ["Si", 0.5, 0.0, 0.2663], ["Si", 0.75, 0.25, 0.2663], ["Si", 0.5, 0.5, 0.2663], ["Si", 0.75, 0.75, 0.2663], ["Si", 0.125, 0.375, 0.2219], ["Si", 0.375, 0.125, 0.2219], ["Si", 0.125, 0.875, 0.2219], ["Si", 0.375, 0.625, 0.2219], ["Si", 0.625, 0.375, 0.2219], ["Si", 0.875, 0.125, 0.2219], ["Si", 0.625, 0.875, 0.2219], ["Si", 0.875, 0.625, 0.2219], ["Si", 0.0, 0.25, 0.1775], ["Si", 0.25, 0.0, 0.1775], ["Si", 0.0, 0.75, 0.1775], ["Si", 0.25, 0.5, 0.1775], ["Si", 0.5, 0.25, 0.1775], ["Si", 0.75, 0.0, 0.1775], ["Si", 0.5, 0.75, 0.1775], ["Si", 0.75, 0.5, 0.1775], ["Si", 0.125, 0.125, 0.1332], ["Si", 0.375, 0.375, 0.1332], ["Si", 0.125, 0.625, 0.1332], ["Si", 0.375, 0.875, 0.1332], ["Si", 0.625, 0.125, 0.1332], ["Si", 0.875, 0.375, 0.1332], ["Si", 0.625, 0.625, 0.1332], ["Si", 0.875, 0.875, 0.1332], ["Si", 0.9962, 0.0002, 0.0865], ["Si", 0.2496, 0.2527, 0.0891], ["Si", 0.0019, 0.4978, 0.0893], ["Si", 0.2478, 0.754, 0.0872], ["Si", 0.4949, 0.0012, 0.089], ["Si", 0.7522, 0.2485, 0.0889], ["Si", 0.4956, 0.5002, 0.0895], ["Si", 0.7536, 0.7499, 0.0899], ["Si", 0.1288, 0.3781, 0.0436], ["Si", 0.3712, 0.1297, 0.0439], ["Si", 0.1176, 0.8732, 0.0399], ["Si", 0.3749, 0.627, 0.0439], ["Si", 0.6188, 0.3699, 0.0478], ["Si", 0.873, 0.1283, 0.0403], ["Si", 0.6215, 0.8706, 0.0478], ["Si", 0.8778, 0.6229, 0.0461], ["Si", 0.0263, 0.2369, 0.9987], ["Si", 0.2271, 0.025, 0.0014], ["Si", 0.0153, 0.7172, 0.9972], ["Si", 0.2334, 0.5238, 0.9994], ["Si", 0.5148, 0.2366, 0.9998], ["Si", 0.7113, 0.02, 0.0051], ["Si", 0.5342, 0.718, 0.0033], ["Si", 0.7346, 0.5066, 0.0082], ["O", 0.2467, 0.7409, 0.4948], ["O", 0.6194, 0.7528, 0.5695], ["O", 0.236, 0.6532, 0.6928], ["O", 0.718, 0.6839, 0.9039], ["O", 0.771, 0.1991, 0.9293], ["O", 0.258, 0.2394, 0.9094], ["O", 0.486, 0.0498, 0.893], ["O", 0.955, 0.3725, 0.475], ["O", 0.8207, 0.2255, 0.6973], ["O", 0.1744, 0.0145, 0.5733], ["O", 0.474, 0.2991, 0.953], ["O", 0.9718, 0.0496, 0.9184], ["O", 0.8138, 0.8539, 0.7455], ["Ta", 0.6146, 0.8457, 0.7268], ["O", 0.1883, 0.8154, 0.6299], ["Ta", 0.8914, 0.706, 0.8931], ["O", 0.5385, 0.6038, 0.6554], ["O", 0.599, 0.116, 0.4495], ["Ta", 0.8136, 0.0679, 0.7182], ["O", 0.6251, 0.8208, 0.6619], ["O", 0.4448, 0.8238, 0.7294], ["O", 0.8578, 0.877, 0.8775], ["O", 0.3687, 0.6616, 0.6031], ["O", 0.5018, 0.7653, 0.9544], ["Ta", 0.804, 0.0421, 0.9107], ["Ta", 0.5595, 0.5299, 0.7105], ["Ta", 0.2233, 0.6358, 0.6315], ["O", 0.7243, 0.0547, 0.8538], ["O", 0.9432, 0.2747, 0.8722], ["O", 0.7038, 0.3787, 0.8767], ["O", 0.5625, 0.1743, 0.8069], ["Ta", 0.8791, 0.3038, 0.5256], ["Ta", 0.5405, 0.0168, 0.8324], ["O", 0.1874, 0.0085, 0.6709], ["Hf", 0.4105, 0.4996, 0.8141], ["O", 0.9688, 0.0106, 0.7008], ["O", 0.4231, 0.8991, 0.6154], ["O", 0.0007, 0.7589, 0.6987], ["O", 0.1285, 0.1943, 0.8319], ["Ta", 0.1726, 0.0137, 0.8032], ["O", 0.7445, 0.951, 0.9584], ["Ta", 0.3665, 0.3371, 0.6349], ["O", 0.4619, 0.3807, 0.6808], ["Ta", 0.3333, 0.9652, 0.8965], ["O", 0.2922, 0.3821, 0.7813], ["O", 0.1772, 0.0066, 0.8717], ["O", 0.793, 0.9678, 0.553], ["Ta", 0.1172, 0.6686, 0.5268], ["O", 0.647, 0.6726, 0.7314], ["Ta", 0.848, 0.3671, 0.9122], ["O", 0.423, 0.5761, 0.7494], ["Ta", 0.143, 0.5814, 0.8343], ["O", 0.3692, 0.806, 0.8878], ["O", 0.4284, 0.3671, 0.5777], ["Ta", 0.6397, 0.3237, 0.8234], ["O", 0.2978, 0.4752, 0.9544], ["O", 0.0085, 0.9612, 0.8059], ["O", 0.0654, 0.4382, 0.8167], ["O", 0.8454, 0.4208, 0.5621], ["Hf", 0.9862, 0.9916, 0.5533], ["O", 0.2381, 0.5069, 0.526], ["O", 0.8216, 0.087, 0.7766], ["O", 0.2905, 0.9749, 0.9562], ["O", 0.5954, 0.8563, 0.86], ["Ta", 0.1446, 0.2998, 0.7815], ["O", 0.0338, 0.3341, 0.7369], ["Hf", 0.2938, 0.7235, 0.7487], ["O", 0.9686, 0.9892, 0.4887], ["O", 0.6557, 0.0106, 0.7044], ["O", 0.7956, 0.434, 0.9678], ["O", 0.1309, 0.1309, 0.4552], ["Ta", 0.5245, 0.7533, 0.6205], ["O", 0.2959, 0.6519, 0.8111], ["O", 0.574, 0.4432, 0.7869], ["O", 0.633, 0.6086, 0.9923], ["O", 0.0645, 0.6905, 0.8706], ["Ta", 0.3632, 0.3682, 0.9101], ["O", 0.0314, 0.594, 0.4815], ["O", 0.1288, 0.1306, 0.9839], ["O", 0.0931, 0.6657, 0.777], ["O", 0.9636, 0.1759, 0.5543], ["O", 0.1057, 0.6117, 0.5871], ["Hf", 0.8245, 0.9239, 0.8122], ["O", 0.478, 0.473, 0.4862], ["O", 0.6286, 0.6268, 0.4545], ["O", 0.7842, 0.7791, 0.4843], ["Hf", 0.0812, 0.1801, 0.8967], ["O", 0.787, 0.3254, 0.7924], ["Ta", 0.5501, 0.7285, 0.8952], ["O", 0.1892, 0.1355, 0.7593], ["O", 0.3887, 0.8942, 0.4554], ["O", 0.8824, 0.5553, 0.7401], ["O", 0.9541, 0.9216, 0.6164], ["O", 0.6206, 0.9232, 0.7858], ["Ta", 0.3614, 0.4007, 0.5211], ["O", 0.733, 0.2566, 0.4957], ["O", 0.8679, 0.7298, 0.8144], ["O", 0.3349, 0.1667, 0.6293], ["Ta", 0.692, 0.8603, 0.5267], ["O", 0.267, 0.483, 0.867], ["O", 0.126, 0.6214, 0.9846], ["Ta", 0.2774, 0.9979, 0.6199], ["O", 0.9026, 0.5268, 0.8935], ["O", 0.3678, 0.9971, 0.8239], ["Hf", 0.8513, 0.3718, 0.7355], ["O", 0.3016, 0.2709, 0.4878], ["O", 0.6062, 0.1201, 0.9914], ["Ta", 0.0464, 0.8953, 0.6646], ["O", 0.2391, 0.4472, 0.6369], ["O", 0.4999, 0.5957, 0.863], ["O", 0.5719, 0.9404, 0.4969], ["O", 0.695, 0.4322, 0.7074], ["O", 0.4661, 0.3537, 0.8583], ["O", 0.0309, 0.8057, 0.5388], ["Ta", 0.9319, 0.7059, 0.7555], ["O", 0.2183, 0.8826, 0.7673], ["O", 0.9453, 0.7437, 0.9502], ["O", 0.0019, 0.296, 0.9498]]}, "definitions": "The barrier for holes is the channel's valence edge less the insulator's, and that for electrons is the insulator's conduction edge less the channel's. By our own rule, the glass's valence edge passes over one filled level for every 20 anions, which in oxides usually puts it 0.2 to 0.7 eV under the highest, and with nitrogen can put it further. Its conduction edge passes over up to as many empty levels that are spread over fewer than ten atoms.", "run_times": ["r²SCAN and HSE06 on the channel's crystal in our DFT code (8 atoms): 26 s on 16 vCPUs (Intel Xeon).", "melt, quench and vibrations of the glass with PET-MAD, 6 runs (102 atoms): 1,448 to 2,273 s each on 4 vCPUs (AMD EPYC).", "r²SCAN relaxation of the glass in our DFT code, 6 runs (102 atoms): 154 to 651 s each on 16 vCPUs (AMD EPYC, Intel Xeon).", "levels of the glass in our DFT code, once with HSE06 and twice with dielectric-dependent PBE0, 6 runs (102 atoms): 283 to 591 s each on 16 vCPUs (AMD EPYC, Intel Xeon).", "melt and quench of the insulator on the channel with PET-MAD, 10 runs (206 atoms): 830 to 1,668 s each on 16 vCPUs (AMD EPYC, Intel Xeon).", "r²SCAN relaxation of the stack in our DFT code, 10 runs (206 atoms): 99 to 617 s each on 16 vCPUs (AMD EPYC, Intel Xeon)."]}